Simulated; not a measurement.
{"formula": "K2GaNpCl6", "space_group": "R3", "property": "band gap", "method": {"name": "HSE06, without phonons or spin–orbit coupling", "program": "dft", "known_error": "We have no test on such magnets, and in our tests on four magnetic dioxides of actinides HSE06 missed the measured gap by 0.3 eV on average."}, "notes": ["The least direct gap is taken within one spin.", "Spin–orbit coupling, which is left out, splits a partly filled f shell, and may change this gap markedly.", "Coordinates of k are in the reciprocal axes of the conventional cell.", "The remaining notes are on the crystal's structure and ground state.", "A partly filled 5f shell has several states in r²SCAN, and a calculation can end in one that is up to 0.1 eV per atom above the lowest, with another gap and another ranking of the magnetic orders.", "The ground state's moments on neptunium are the spins alone, without the orbital moments that spin–orbit coupling brings. The real moments on neptunium, and their order, may be quite different, or they may vanish.", "r²SCAN puts the filled 5f levels of neptunium too high and the empty ones too low, so the real gap may be much wider than r²SCAN's, as it was by 1.5 to 2 eV in our tests of three dioxides.", "r²SCAN+rVV10 can choose the wrong magnetic order, or give one to a crystal that really has none."], "caution": "The crystal's structure or ground state is in some doubt; see the notes after the results.", "values": {"band_gap_eV": 3.66, "gap_type": "indirect, but nearly direct", "valence_top_at": "zone-boundary point k = (0, 0, 1.5)", "conduction_bottom_at": "zone-boundary point k = (0, 0.5, 1)", "least_direct_gap_eV": 3.68, "least_direct_gap_at": "zone-boundary point k = (0, 0, 1.5)", "band_gap_with_spin_orbit_eV": null}, "structure": {"cell": {"a": 7.624, "c": 18.953}, "sites": [["K", "3a", 0, 0, 0], ["K", "3a", 0, 0, 0.49], ["Ga", "3a", 0, 0, 0.2156], ["Np", "3a", 0, 0, 0.7078], ["Cl", "9b", 0.001, 0.3943, 0.4491], ["Cl", "9b", 0.0685, 0.6944, 0.2825]], "relaxed_in": "r²SCAN+rVV10", "starting_structure": "a calculated one from the Alexandria database"}, "ground_state": {"method": "r²SCAN+rVV10", "program": "dft", "energy_above_hull_meV_per_atom": 129, "band_gap_eV": 1.85, "band_gap_with_spin_orbit_eV": 1.82, "magnetic_order": "ferromagnetic", "kind_of_order_is_decided_in_this_method": false}, "notes_on_the_results": {"notes": ["Both edges belong to the majority spin.", "HSE06 was started in more than one way, since it can stay in whichever state of an open shell it begins with.", "The run that is given began from a filling of the orbitals that a search in PBEsol+U had found, with a U on the d or f orbitals in its semilocal first stage alone.", "It ends 9.0 meV per atom below the state that HSE06 reaches from r²SCAN+rVV10's moments alone, on the same structure.", "HSE06 with spin–orbit coupling isn't set up here for magnets. The change that the coupling makes in r²SCAN+rVV10 would leave a gap of 3.63 eV, but what it does to this partly filled shell there needn't hold in HSE06.", "The remaining notes are on the crystal's structure and ground state.", "The magnetic order is undecided, since the lowest states are too close to rank with confidence. The spins lie 7.6 Å or more apart and hardly couple, so they would be paramagnetic at all but the lowest temperatures."]}, "run_times": {"this_property": ["HSE06 single point with band energies, 2 runs (10 atoms, 3×3×3 k-mesh, bands at 3 k-points, spin-polarised): 3.7 to 12 min each on 16 vCPUs (Intel Xeon).", "PBEsol+U single point, 3 runs (10 atoms, 2×2×2 k-mesh, spin-polarised): 11 to 49 s each on 4 vCPUs (Intel Xeon), summing to 75 s.", "PBEsol+U search for the lowest filling of the orbitals (10 atoms, 2×2×2 k-mesh, spin-polarised, light settings): 67 s on 4 vCPUs (Intel Xeon).", "Together these used 4.2 vCPU-hours."]}}